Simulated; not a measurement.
{"series": "XPS lines: N in place of O, in a stack of amorphous HfO₂ and amorphous SiO₂ between TiN(001) electrodes with 1.7 more O per nm², by its depth", "what_changes": "its depth. The atom with the hole differs too, as each member says", "about": "These values are gathered from the members' own records, and the series may have further members that aren't given here. A pair of members is compared in the methods that have both. The methods disagree on it if two put it in opposite orders, each by more than any stated margin, and it's otherwise too close to tell if one is within that margin. Signs are counted likewise. A percentage is null where the mean size is within the margin. Agreement between methods doesn't show that they're right.", "quantities": [{"quantity": "the added atom's N 1s binding energy from the Fermi level, in eV", "methods_and_checks": ["XPS binding energies by ΔSCF in VASP 6.6.1, with plane waves to 420 eV and PAW potentials, in the meta-GGA r²SCAN, the meta-GGA LAK and the GGA PBEsol, each self-consistent. A binding energy is the total energy with one core electron taken from one atom, less the ground state's, with the atoms held. The valence electrons relax about the hole. The hole is spherical and has no spin, and the other core electrons are frozen, so there are no multiplets, spin–orbit splittings, satellites or widths. The structures were relaxed beforehand in our DFT code's r²SCAN. The runs have the one k-point (¼, ¼, 0), 0.2 eV of Gaussian smearing and no spin. The electron goes to the Fermi level, so the cell stays neutral. The hole's periodic images are removed by this study's own model of a Gaussian charge between grounded plates, with the oxide's calculated optical permittivity. The metal's electrons screen the hole, partly on its own atom, whose gain is counted in the bands within about 1 eV of the Fermi level. Holes are made only in the metal and within about 5.5 Å of it, since in so small a cell a further one and its images can pull the oxide's conduction band down to the Fermi level. The defect has the lowest form that a search found near its site, from starts that were built by rule or proposed by learned potentials. It's named as it was built, and its bonds show what it became. Only a few of the added and near atoms have a hole. Most near ones were picked for a bond to an added atom or for the largest change of their potential in our DFT code, so they aren't typical. The Fermi level sets its charge. Its own images are removed by that model too, with the static permittivity and a charge that is fitted to the far atoms' levels. Each binding energy is calculated as a difference from the same line in a gas, and put on an absolute scale by the measured N 1s at 405.56 eV in NH₃ (as given in Huang, J. Chem. Theory Comput., 20, 7990, 2024). A shift uses no measured value. Against measurements, this study's HSE06 values (r²SCAN's at metals) were off on average by 0.32 eV (28.4%) in 55 shifts of atoms at interfaces or defects (with the right sign in 50 of the 51 of 0.3 eV or more), 0.33 eV (12.1%) in 16 shifts between layers (with the right sign in 16 of the 16 of 0.3 eV or more) and 0.42 eV (42% of a typical shift of 1 eV) in 38 lines counted from another element's or from a metal's Fermi level. Our marks are 25% with nine right signs in ten for each of the first two groups, and 0.5 eV for the third. By those, the first misses. Without GeO₂'s values, whose miss led us to change Ge's PAW file, the first group was 0.29 eV (26.6%) off, and the first misses. 49 more measured values have no calculated one. A measured peak's assignment to a bonding is itself often inferred, and some were measured on another shell, as Ga's and Ge's 3d. As a test of the frozen core, HSE06's shifts between gas molecules were set against all-electron ΔSCF in PySCF: N 1s was, on average over 5 shifts, 0.07 eV (2%) off. Each value is one atom's, in one small model, and atoms of one bonding differ by a few tenths of an eV in a glass. The core is frozen but for the hole."], "members": [{"member": "N in place of O (built at O181), 2.0 Å into the amorphous HfO₂ from the electrode's outer plane at interface 1: N312, added, with bonds to two Hf and one Ti", "r²SCAN": 395.74, "LAK": 395.68, "PBEsol": 395.94}, {"member": "N in place of O (built at O279), 2.1 Å into the amorphous SiO₂ from the electrode's outer plane at interface 2: N312, added, with bonds to one Si and one Ti", "r²SCAN": 395.23, "LAK": 395.2, "PBEsol": 395.45}], "agreement": {"margin": 0.1, "all methods": {"on_each_member's_sign": {"agree": 2, "disagree": 0}, "on_each_pair's_order": {"agree": 1, "disagree": 0}}, "LAK against r²SCAN": {"on_each_member's_sign": {"agree": 2, "disagree": 0}, "on_each_pair's_order": {"agree": 1, "disagree": 0}, "mean_difference": -0.045, "mean_absolute_difference_as_percent_of_the_mean_size": 0.0, "mean_absolute_difference_in_changes_between_members_as_percent_of_their_mean_size": 5.9}, "PBEsol against r²SCAN": {"on_each_member's_sign": {"agree": 2, "disagree": 0}, "on_each_pair's_order": {"agree": 1, "disagree": 0}, "mean_difference": 0.21, "mean_absolute_difference_as_percent_of_the_mean_size": 0.1, "mean_absolute_difference_in_changes_between_members_as_percent_of_their_mean_size": 3.9}}}, {"quantity": "the change that the defect makes in an atom's O 1s binding energy, in eV", "methods_and_checks": ["XPS binding energies by ΔSCF in VASP 6.6.1, with plane waves to 420 eV and PAW potentials, in the meta-GGA r²SCAN, the meta-GGA LAK and the GGA PBEsol, each self-consistent. A binding energy is the total energy with one core electron taken from one atom, less the ground state's, with the atoms held. The valence electrons relax about the hole. The hole is spherical and has no spin, and the other core electrons are frozen, so there are no multiplets, spin–orbit splittings, satellites or widths. The structures were relaxed beforehand in our DFT code's r²SCAN. The runs have the one k-point (¼, ¼, 0), 0.2 eV of Gaussian smearing and no spin. The electron goes to the Fermi level, so the cell stays neutral. The hole's periodic images are removed by this study's own model of a Gaussian charge between grounded plates, with the oxide's calculated optical permittivity. The metal's electrons screen the hole, partly on its own atom, whose gain is counted in the bands within about 1 eV of the Fermi level. Holes are made only in the metal and within about 5.5 Å of it, since in so small a cell a further one and its images can pull the oxide's conduction band down to the Fermi level. The defect has the lowest form that a search found near its site, from starts that were built by rule or proposed by learned potentials. It's named as it was built, and its bonds show what it became. Only a few of the added and near atoms have a hole. Most near ones were picked for a bond to an added atom or for the largest change of their potential in our DFT code, so they aren't typical. The Fermi level sets its charge. Its own images are removed by that model too, with the static permittivity and a charge that is fitted to the far atoms' levels. Each binding energy is calculated as a difference from the same line in a gas, and put on an absolute scale by the measured O 1s at 539.9 eV in H₂O (as given in Huang, J. Chem. Theory Comput., 20, 7990, 2024). A shift uses no measured value. Against measurements, this study's HSE06 values (r²SCAN's at metals) were off on average by 0.32 eV (28.4%) in 55 shifts of atoms at interfaces or defects (with the right sign in 50 of the 51 of 0.3 eV or more), 0.33 eV (12.1%) in 16 shifts between layers (with the right sign in 16 of the 16 of 0.3 eV or more) and 0.42 eV (42% of a typical shift of 1 eV) in 38 lines counted from another element's or from a metal's Fermi level. Our marks are 25% with nine right signs in ten for each of the first two groups, and 0.5 eV for the third. By those, the first misses. Without GeO₂'s values, whose miss led us to change Ge's PAW file, the first group was 0.29 eV (26.6%) off, and the first misses. 49 more measured values have no calculated one. A measured peak's assignment to a bonding is itself often inferred, and some were measured on another shell, as Ga's and Ge's 3d. Of the shifts in the first two groups, O's 12 were 0.50 eV (32.1%) off. As a test of the frozen core, HSE06's shifts between gas molecules were set against all-electron ΔSCF in PySCF: O 1s was, on average over 15 shifts, 0.02 eV (1%) off. Each value is one atom's, in one small model, and atoms of one bonding differ by a few tenths of an eV in a glass. The core is frozen but for the hole."], "members": [{"member": "N in place of O (built at O181), 2.0 Å into the amorphous HfO₂ from the electrode's outer plane at interface 1: O180, 2.8 Å from the defect's centre, with bonds to three Hf", "r²SCAN": -0.18, "LAK": -0.18, "PBEsol": -0.15}, {"member": "N in place of O (built at O279), 2.1 Å into the amorphous SiO₂ from the electrode's outer plane at interface 2: O255, 2.7 Å from the defect's centre, with bonds to two Si", "r²SCAN": -0.41, "LAK": -0.42, "PBEsol": -0.36}], "agreement": {"margin": 0.1, "all methods": {"on_each_member's_sign": {"agree": 2, "disagree": 0}, "on_each_pair's_order": {"agree": 1, "disagree": 0}}, "LAK against r²SCAN": {"on_each_member's_sign": {"agree": 2, "disagree": 0}, "on_each_pair's_order": {"agree": 1, "disagree": 0}, "mean_difference": -0.005, "mean_absolute_difference_as_percent_of_the_mean_size": 1.7, "mean_absolute_difference_in_changes_between_members_as_percent_of_their_mean_size": 4.3}, "PBEsol against r²SCAN": {"on_each_member's_sign": {"agree": 2, "disagree": 0}, "on_each_pair's_order": {"agree": 1, "disagree": 0}, "mean_difference": 0.04, "mean_absolute_difference_as_percent_of_the_mean_size": 13.6, "mean_absolute_difference_in_changes_between_members_as_percent_of_their_mean_size": 8.7}}}, {"quantity": "the change that the defect makes in an atom's Ti 2p binding energy, in eV", "methods_and_checks": ["XPS binding energies by ΔSCF in VASP 6.6.1, with plane waves to 420 eV and PAW potentials, in the meta-GGA r²SCAN, the meta-GGA LAK and the GGA PBEsol, each self-consistent. A binding energy is the total energy with one core electron taken from one atom, less the ground state's, with the atoms held. The valence electrons relax about the hole. The hole is spherical and has no spin, and the other core electrons are frozen, so there are no multiplets, spin–orbit splittings, satellites or widths. The structures were relaxed beforehand in our DFT code's r²SCAN. The runs have the one k-point (¼, ¼, 0), 0.2 eV of Gaussian smearing and no spin. The electron goes to the Fermi level, so the cell stays neutral. The hole's periodic images are removed by this study's own model of a Gaussian charge between grounded plates, with the oxide's calculated optical permittivity. The metal's electrons screen the hole, partly on its own atom, whose gain is counted in the bands within about 1 eV of the Fermi level. Holes are made only in the metal and within about 5.5 Å of it, since in so small a cell a further one and its images can pull the oxide's conduction band down to the Fermi level. The defect has the lowest form that a search found near its site, from starts that were built by rule or proposed by learned potentials. It's named as it was built, and its bonds show what it became. Only a few of the added and near atoms have a hole. Most near ones were picked for a bond to an added atom or for the largest change of their potential in our DFT code, so they aren't typical. The Fermi level sets its charge. Its own images are removed by that model too, with the static permittivity and a charge that is fitted to the far atoms' levels. Each binding energy is calculated as a difference from the same line in a gas, and put on an absolute scale by the measured Ti 2p₃/₂ at 465.4 eV in TiCl₄ (as given in Kahk, Faraday Discuss., 236, 364, 2022). A shift uses no measured value. Against measurements, this study's HSE06 values (r²SCAN's at metals) were off on average by 0.32 eV (28.4%) in 55 shifts of atoms at interfaces or defects (with the right sign in 50 of the 51 of 0.3 eV or more), 0.33 eV (12.1%) in 16 shifts between layers (with the right sign in 16 of the 16 of 0.3 eV or more) and 0.42 eV (42% of a typical shift of 1 eV) in 38 lines counted from another element's or from a metal's Fermi level. Our marks are 25% with nine right signs in ten for each of the first two groups, and 0.5 eV for the third. By those, the first misses. Without GeO₂'s values, whose miss led us to change Ge's PAW file, the first group was 0.29 eV (26.6%) off, and the first misses. 49 more measured values have no calculated one. A measured peak's assignment to a bonding is itself often inferred, and some were measured on another shell, as Ga's and Ge's 3d. As a test of the frozen core, HSE06's shifts between gas molecules were set against all-electron ΔSCF in PySCF: Ti 2p was, in one shift, 0.29 eV (7%) too large. Each value is one atom's, in one small model, and atoms of one bonding differ by a few tenths of an eV in a glass. The core is frozen but for the hole."], "members": [{"member": "N in place of O (built at O181), 2.0 Å into the amorphous HfO₂ from the electrode's outer plane at interface 1: Ti110, bonded to the added N, with bonds to six N", "r²SCAN": 0.25, "LAK": 0.27, "PBEsol": 0.18}, {"member": "N in place of O (built at O279), 2.1 Å into the amorphous SiO₂ from the electrode's outer plane at interface 2: Ti20, bonded to the added N, with bonds to six N", "r²SCAN": -0.76, "LAK": -0.74, "PBEsol": -0.77}], "agreement": {"margin": 0.1, "all methods": {"on_each_member's_sign": {"agree": 2, "disagree": 0}, "on_each_pair's_order": {"agree": 1, "disagree": 0}}, "LAK against r²SCAN": {"on_each_member's_sign": {"agree": 2, "disagree": 0}, "on_each_pair's_order": {"agree": 1, "disagree": 0}, "mean_difference": 0.02, "mean_absolute_difference_as_percent_of_the_mean_size": 4.0, "mean_absolute_difference_in_changes_between_members_as_percent_of_their_mean_size": 0.0}, "PBEsol against r²SCAN": {"on_each_member's_sign": {"agree": 2, "disagree": 0}, "on_each_pair's_order": {"agree": 1, "disagree": 0}, "mean_difference": -0.04, "mean_absolute_difference_as_percent_of_the_mean_size": 7.9, "mean_absolute_difference_in_changes_between_members_as_percent_of_their_mean_size": 5.9}}}]}